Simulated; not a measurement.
{"formula": "Mg2(BO3)F", "space_group": "Pnma", "property": "point defect", "of": {"defect": "S on F's site"}, "method": {"name": "HSE06 supercell at one k-point, with the atoms held where r²SCAN left them after a search in PBEsol, and corrected for its size", "program": "VASP 6.6.1, with our DFT code for the band gap and the permittivities, and pydefect 0.10.1 for the correction"}, "notes": ["Charges from +3 to −1 were calculated, in a supercell of 112 atoms whose images lie 11.2 Å apart. There, at one mean-value k-point, away from Γ, VASP relaxed 16 defect structures with PBEsol, and then, with r²SCAN, the best at each charge that the defect held. A relaxation stops, often at its first step in the second functional, once it is predicted to gain under 4 meV more in the first or 8 meV in the second, and that gain is counted. One that runs out of steps may have up to 50 meV left. The size correction (after Kumagai and Oba) uses a static permittivity of 5.9 to 9.1 by axis.", "The remaining notes are on the crystal's structure and ground state.", "The gap in r²SCAN is typically 20 to 30% too narrow, by our tests."], "caution": "Some of these results are doubtful; see the notes after them.", "values": {"host_band_gap_eV": 6.54, "stable_charges": [3, 1, 0, -1], "further_charges_may_be_stable": true, "transition_levels": [{"charges": "+3/+1", "above_valence_band_eV": 1.09, "below_conduction_band_eV": 5.45}, {"charges": "+1/0", "above_valence_band_eV": 2.09, "below_conduction_band_eV": 4.45}, {"charges": "0/-1", "above_valence_band_eV": 2.35, "below_conduction_band_eV": 4.19}]}, "structure": {"cell": {"a": 9.328, "b": 3.091, "c": 9.41}, "sites": [["Mg", "4c", 0.1017, 0.25, 0.1813], ["Mg", "4c", 0.1345, 0.25, 0.57], ["B", "4c", 0.173, 0.25, 0.87], ["O", "4c", 0.0285, 0.25, 0.8571], ["O", "4c", 0.2387, 0.25, 0.0025], ["O", "4c", 0.2569, 0.25, 0.7483], ["F", "4c", 0.0081, 0.25, 0.39]], "relaxed_in": "r²SCAN", "starting_structure": "a measured one from the Crystallography Open Database"}, "ground_state": {"method": "r²SCAN", "program": "our DFT code", "energy_above_hull_meV_per_atom": 4, "magnetic_order": "none"}, "notes_on_the_results": {"notes": ["VASP then ran HSE06 on five of the defect's structures and on the perfect cell, with the atoms held. Those are the states that were stable in r²SCAN or might become so, and the hybrid hasn't tested any other charge. The valence-band top is the perfect cell's highest level, moved by r²SCAN's step from its k-point to the true top, and the gap of 6.5 eV is HSE06's by our DFT code.", "As the Fermi level rises through the gap, the defect's charge goes from +3 to +1, then 0, then −1. (+3/+1) lies 1.09 eV above the valence-band top and 5.45 eV below the conduction-band bottom. It takes more than one electron at once (negative U), and there the charge +2 lies 0.42 eV higher. (+1/0) lies 2.09 eV above the valence-band top and 4.45 eV below the conduction-band bottom. (0/−1) lies 2.35 eV above the valence-band top and 4.19 eV below the conduction-band bottom.", "Counting from the valence-band top, the study from r²SCAN's energies, in the same gap, has (+3/+1) at 1.02 eV; (+1/0) at 1.89 eV; (0/−1) at 2.47 eV.", "At a charge of −1, it has 4 Mg at 2.30 to 2.33 Å, where F had 4 Mg at 2.06 to 2.15 Å, and lies 0.4 Å off the site, and one Mg atom has moved 0.8 Å away from the defect's site. At a charge of 0, with one unpaired electron and 65% of the atoms' spin on one S, it has 4 Mg at 2.37 to 2.46 Å and 1 O at 2.62 Å, where F had 4 Mg at 2.06 to 2.15 Å and 1 O at 2.81 Å, and lies 0.5 Å off the site, and one Mg atom has moved 0.9 Å away from the defect's site. At a charge of +1, it has 1 O at 1.77 Å, where F had 4 Mg at 2.06 to 2.15 Å (of which 4 Mg are now 2.35 to 2.67 Å away), and lies 0.6 Å off the site, and one Mg atom has moved 0.9 Å away from the defect's site. At a charge of +3, it has 2 O at 1.65 Å, where F had 4 Mg at 2.06 to 2.15 Å (of which 4 Mg are now 2.45 to 3.48 Å away), and lies 1.6 Å off the site, and one Mg atom has moved 1.6 Å away from the defect's site.", "At a charge of +3, HSE06 leaves a force of 0.8 eV/Å, net of any in the perfect cell, on an atom, so that state might gain up to some tenths of an eV by relaxing.", "No charge more positive than +3 was calculated, though it may reach one, so a level may be missing. Only the nearest neighbours are listed, so longer bonds may be left out.", "In the study in r²SCAN, the last hole at a charge of +3 is bound hardly more deeply, if at all, than one that traps itself in the perfect crystal, which gains 1.24 eV with its self-interaction avoided. So it may belong or pass to the host, and that charge may not be stable. HSE06 often makes so wide a gap too narrow, by a few tenths of an eV or, in the widest, by over 2 eV, so levels may lie further from one edge or both than is given, and one just inside the true gap may be missed."], "on_the_method": {"known_error": "Only two deep acceptors' levels were checked, which were 0.06 and 0.13 eV deeper than measured."}}, "run_times": {"this_property": ["Our DFT code, r²SCAN single point (28 atoms, 32 k-points): 9 s on 4 vCPUs (AMD EPYC).", "Our DFT code, HSE06 single point with band energies (28 atoms, 24 k-points, bands at 2 k-points): 66 s on 16 vCPUs (AMD EPYC).", "Our DFT code, r²SCAN single point with band energies (28 atoms, 108 k-points, bands at 4 k-points): 21 s on 4 vCPUs (AMD EPYC).", "Our DFT code, r²SCAN DFPT Γ-point phonons, permittivity and Born charges with their ground state (28 atoms, 32 k-points, further k-points of its own for the field's response): 67 s on 16 vCPUs (AMD EPYC).", "pydefect, finite-size charge corrections, 21 runs: 2 to 3 s each on 4 vCPUs (AMD EPYC), summing to 53 s.", "Its runs, timed or not, include those on the perfect crystal, and the semilocal search for the defect's structures."]}}